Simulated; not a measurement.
{"formula": "K3Fe2O4", "space_group": "Fdd2", "property": "a calculation that gave no result", "of": {"calculation": "a slab", "settings": {"faces": 3, "most_electrons": 3000, "hybrid_electrons": 1650, "states": true, "thickness": 12, "hybrid": true}, "face": "(0 1 1)", "cut": "2 of 2"}, "method": {"name": "a slab, for the crystal as relaxed in r²SCAN+U (U = 2.5 eV on Fe)", "program": "dft"}, "notes": ["The remaining notes are on the crystal's structure and ground state.", "In our tests on oxides, the gap in r²SCAN with a U missed measured ones by 0.5 eV on average, and was about as often too wide as too narrow.", "r²SCAN+U can choose the wrong magnetic order, or give one to a crystal that really has none.", "With a U, an order of the d orbitals can distort a crystal far more than it really does."], "caution": "Some of these results are doubtful; see the notes after them.", "structure": {"cell": {"a": 5.985, "b": 11.438, "c": 16.758}, "sites": [["K", "8a", 0, 0, 0], ["K", "8a", 0, 0, 0.218], ["K", "8a", 0, 0, 0.606], ["Fe", "8a", 0, 0, 0.414], ["Fe", "8a", 0, 0, 0.8001], ["O", "16b", 0.0159, 0.1825, 0.1121], ["O", "16b", 0.1201, 0.1188, 0.7343]], "relaxed_in": "r²SCAN+U (U = 2.5 eV on Fe)", "starting_structure": "a measured one from the Crystallography Open Database"}, "ground_state": {"method": "r²SCAN+U", "program": "dft", "energy_above_hull_meV_per_atom": 36, "magnetic_order": "ferrimagnetic"}, "notes_on_the_results": {"notes": ["Those differ slightly, which adds to the error of any difference between the runs, and can by itself fail a check.", "The slab of (0 1 1) gave no values. A run needed more time or memory than it was given.", "The remaining notes are on the crystal's structure and ground state.", "The crystal's relaxation began in space group Fddd with 18 atoms in the primitive cell, and didn't keep that symmetry.", "The lowest calculated mixture of competing phases rests on the fitted energy of Fe, with which that metal's compounds are usually off by 0.1 eV for each of its atoms, and seldom by over 0.3. Alloys and other metal-rich compounds of Fe are left out in r²SCAN+U, and one of them might lower the mixture."]}, "run_times": {"this_calculation": ["The learned potential PET-OMat, first guess at the structure, which DFT may not use (18 atoms): 8 s on 4 vCPUs (Intel Xeon).", "The learned potential PET-OMat, screening and relaxations of candidate slabs, 4 runs: from 1.8 min (at most 96 atoms, 1 face) to 6.8 min (at most 96 atoms, 14 faces) on 16 vCPUs (AMD EPYC), summing to 16 min.", "r²SCAN+U single point, with its SCF unconverged, 4 runs (spin-polarised, cell with vacuum): from 27 min (72 atoms, 12 k-points) to 78 min (90 atoms, 8 k-points) on 16 vCPUs, summing to 3.2 h.", "r²SCAN+U single point (72 atoms, 12 k-points, spin-polarised, cell with vacuum): 86 min on 32 vCPUs (Intel Xeon).", "r²SCAN+U single point, 2 runs (spin-polarised, cell with vacuum): 3.2 min (36 atoms, 20 k-points) and 25 min (90 atoms, 8 k-points) on 16 vCPUs.", "r²SCAN+U single point, 3 runs (18 atoms, spin-polarised): from 53 s (48 k-points) to 76 s (60 k-points) on 4 vCPUs (Intel Xeon), summing to 3.4 min.", "r²SCAN+U single point, 6 runs (spin-polarised): from 27 s (18 atoms, 120 k-points) to 44 min (72 atoms, 63 k-points, cell with vacuum) on 16 vCPUs, summing to 64 min.", "r²SCAN+U single point (72 atoms, 63 k-points, spin-polarised, cell with vacuum): 12 min on 32 vCPUs (AMD EPYC).", "r²SCAN+U relaxation in a fixed cell, 3 runs (spin-polarised): from 47 s (18 atoms, 60 k-points, 8 steps) to 3.9 min (54 atoms, 6 k-points, cell with vacuum, 9 steps) on 16 vCPUs, summing to 6.0 min.", "r²SCAN+U single point, out of memory, 2 runs (90 atoms, 8 k-points, spin-polarised, cell with vacuum): 6 s each on 16 vCPUs (AMD EPYC).", "r²SCAN+U single point, unfinished (90 atoms, 60 k-points, spin-polarised, cell with vacuum): 34 min on 32 vCPUs (Intel Xeon).", "r²SCAN+U relaxation in a fixed cell (36 atoms, 6 k-points, spin-polarised, cell with vacuum, 7 steps): 12 min on 16 vCPUs (Intel Xeon).", "r²SCAN+U single point with band energies (18 atoms, 24 k-points, bands at 1 k-point, spin-polarised): 26 s on 4 vCPUs (Intel Xeon).", "HSE06 single point with band energies (18 atoms, 24 k-points, bands at 1 k-point, spin-polarised): 87 s on 16 vCPUs (AMD EPYC).", "Together these used 155 vCPU-hours."]}}